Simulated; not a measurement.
{"formula": "ZnSe", "space_group": "P6_3mc", "property": "point defect", "of": {"defect": "Se vacancy"}, "method": {"name": "HSE06 supercell at one k-point, with the atoms held where r²SCAN left them after a search in PBEsol, and corrected for its size", "program": "VASP 6.6.1, with our DFT code for the band gap and the permittivities, and pydefect 0.10.1 for the correction", "known_error": "Seven anion vacancies' levels were 0.5 eV from measured ones on average."}, "notes": ["Charges from +2 to 0 were calculated, in a supercell of 48 atoms whose images lie 10.4 Å apart. There, at one mean-value k-point, away from Γ, VASP relaxed seven defect structures with PBEsol, and then, with r²SCAN, the best at each charge that the defect held. A relaxation stops, often at its first step in the second functional, once it is predicted to gain under 4 meV more in the first or 8 meV in the second, and that gain is counted. One that runs out of steps may have up to 50 meV left. The size correction (after Kumagai and Oba) uses a static permittivity of 9.1 to 9.6 by axis.", "The remaining notes are on the crystal's structure and ground state.", "The gap in r²SCAN is typically 20 to 30% too narrow, by our tests."], "caution": "Some of these results are doubtful; see the notes after them.", "values": {"host_band_gap_eV": 2.46, "stable_charges": null, "transition_levels": [{"charges": "+2/0", "above_valence_band_eV": 1.41, "below_conduction_band_eV": 1.04}]}, "structure": {"cell": {"a": 4, "c": 6.57}, "sites": [["Zn", "2b", "1/3", "2/3", 0], ["Se", "2b", "1/3", "2/3", 0.374]], "relaxed_in": "r²SCAN", "starting_structure": "a measured one from the Crystallography Open Database"}, "ground_state": {"method": "r²SCAN", "program": "our DFT code", "energy_above_hull_meV_per_atom": 0, "magnetic_order": "none"}, "notes_on_the_results": {"notes": ["VASP then ran HSE06 on four of the defect's structures and on the perfect cell, with the atoms held. Those are the states that were stable in r²SCAN or might become so, and the hybrid hasn't tested any other charge. The valence-band top is the perfect cell's highest level, moved by r²SCAN's step from its k-point to the true top, and the gap of 2.5 eV is HSE06's by our DFT code.", "The study in r²SCAN has these doubts. A separate search, for the crystal's doping limits, found this defect lower, with a formation energy at the valence-band top of 6.73 eV at a charge of −2. So which charges are stable isn't settled, nor is any level or energy that this undercuts. The hybrid ran only on its structures, so a level beside a charge of −2 isn't settled here either.", "As the Fermi level rises through the gap, the defect's charge seems to go from +2 to 0. (+2/0) lies 1.41 eV above the valence-band top and 1.04 eV below the conduction-band bottom. It takes more than one electron at once (negative U), and there the charge +1 lies 0.45 eV higher. No negative state was found to be stable in the gap.", "Counting from the valence-band top, the study from r²SCAN's energies, in the same gap, has (+2/0) at 1.33 eV.", "At a charge of +2, its 4 nearest Zn (at first 2.45 Å away) move about 0.6 Å outwards. At a charge of 0, its 4 nearest Zn (at first 2.45 Å away) move by up to 0.4 Å outwards and 0.7 Å inwards.", "No run was made at a negative charge, since the search stops where PBEsol shows no level of the defect's own for more electrons, so such a state isn't ruled out.", "HSE06 often makes so wide a gap too narrow, by a few tenths of an eV or, in the widest, by over 2 eV, so levels may lie further from one edge or both than is given, and one just inside the true gap may be missed.", "Another form of this crystal is 4 meV per atom lower, so this one may be unstable to a distortion that this supercell can't hold."]}, "run_times": {"this_property": ["Our DFT code, r²SCAN single point (4 atoms, 144 k-points): 6 s on 4 vCPUs (AMD EPYC).", "Our DFT code, HSE06 single point (4 atoms, 144 k-points): 9 s on 16 vCPUs (AMD EPYC).", "Our DFT code, r²SCAN single point with band energies (4 atoms, 245 k-points, bands at 4 k-points): 7 s on 4 vCPUs (AMD EPYC).", "Our DFT code, r²SCAN DFPT Γ-point phonons, permittivity and Born charges with their ground state (4 atoms, 196 k-points, further k-points of its own for the field's response): 37 s on 4 vCPUs (AMD EPYC).", "pydefect, finite-size charge corrections, 15 runs: 2 to 5 s each on 4 vCPUs, summing to 45 s.", "Its runs, timed or not, include those on the perfect crystal, and the semilocal search for the defect's structures."]}}